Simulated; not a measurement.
{"formula": "LiTbP4O12", "space_group": "C2/c", "property": "effective masses", "method": {"name": "r²SCAN without spin–orbit coupling or phonons, as the bare bands' conductivity masses, averaged over each edge's carriers at 300 K", "program": "Our DFT code and BoltzTraP2 26.3.1"}, "notes": ["A carrier's mass is the harmonic mean over directions.", "The distance to the next band is the least at one k-point, among the states within 0.1 eV of the edge.", "A density-of-states mass gives the effective density of states at 300 K, and can lie under the conductivity mass where a band isn't parabolic.", "Real 4f levels, which are left out, can lie within the gap, and then take the place of a band edge.", "Coordinates of k are in the reciprocal axes of the conventional cell.", "The remaining notes are on the crystal's structure and ground state.", "Tb is calculated as trivalent, with its 4f electrons held in the core, so their moment and levels are left out. Its PAW file is pslibrary's, regenerated with an added f projector that was set by agreement with VASP.", "Tb's filled 4f level can really lie above the anions' bands, and narrow the gap greatly.", "The gap in r²SCAN is usually too narrow, unless a real 4f level lies inside it."], "caution": "Some of these results are doubtful; see the notes after them.", "values": {"electron_mass_mₑ": 0.54, "electron_masses_by_direction_mₑ": {"at 13° from the normal to the bc plane": 0.52, "along b": 0.53, "at 13° from c": 0.57}, "electron_density_of_states_mass_mₑ": 0.53, "effective_density_of_conduction_states_at_300_K_per_cm3": 9.7e+18, "conduction_bottom_at": "Γ", "distance_to_the_next_conduction_band_eV": 0.54, "hole_mass_mₑ": 23, "hole_masses_by_direction_mₑ": {"at 4° from c": 17, "at 4° from the normal to the bc plane": 23, "along b": 34}, "hole_density_of_states_mass_mₑ": 16, "effective_density_of_valence_states_at_300_K_per_cm3": 1.6e+21, "valence_top_at": "near k = (0, 0.31, 0)", "distance_to_the_next_valence_band_eV": 0.0}, "structure": {"cell": {"a": 16.279, "b": 7.021, "c": 9.6, "beta": 126.14}, "sites": [["Li", "4e", 0, 0.2064, 0.25], ["Tb", "4e", 0, 0.7033, 0.25], ["P", "8f", 0.1374, 0.9471, 0.6602], ["P", "8f", 0.1463, 0.3493, 0.5969], ["O", "8f", 0.0648, 0.0032, 0.2025], ["O", "8f", 0.0704, 0.4147, 0.4161], ["O", "8f", 0.113, 0.2172, 0.0439], ["O", "8f", 0.1283, 0.3847, 0.7295], ["O", "8f", 0.1568, 0.1245, 0.5802], ["O", "8f", 0.2449, 0.079, 0.3428]], "relaxed_in": "r²SCAN", "starting_structure": "a measured one from the Crystallography Open Database"}, "ground_state": {"method": "r²SCAN", "program": "our DFT code", "energy_above_hull_meV_per_atom": 0, "magnetic_order_without_4f_moments": "none"}, "notes_on_the_results": {"on_the_method": {"known_error": "We have no test on bands as narrow as its holes', whose masses depend strongly on the functional, and whose real carriers often hop as small polarons."}}, "run_times": {"this_property": ["Our DFT code, r²SCAN single point with band energies, 5 runs (36 atoms, 24 k-points): from 19 s (bands at 44 k-points) to 54 s (bands at 320 k-points) on 16 vCPUs (AMD EPYC), summing to 3.4 min.", "Our DFT code, r²SCAN single point with band energies (36 atoms, 24 k-points, bands at 1 k-point): 18 s on 4 vCPUs (AMD EPYC).", "BoltzTraP2, band interpolation and Boltzmann transport (36 atoms, 11 bands, 311 irreducible k-points): 6 s on 4 vCPUs (AMD EPYC).", "Together these used 55 vCPU-minutes."]}}